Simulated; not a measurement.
{"formula": "Rb2PbO3", "space_group": "Pnma", "property": "self-trapping of a carrier as a small polaron", "of": {"carrier": "electron"}, "method": {"name": "r²SCAN supercell at one k-point, searched from several distortions in PBEsol, with the carrier's self-interaction avoided by taking its energy from an orbital of the distorted, neutral cell and its forces from a run with a twentieth of it, and corrected for the cell's size", "program": "VASP 6.6.1, with our DFT code for the permittivities, and pydefect 0.10.1 for the correction", "known_error": "In 34 cases in oxides and halides, of which only three were free holes, it agreed with measurement on whether a carrier traps itself."}, "notes": ["A starting distortion around a single atom was calculated for Pb, and for no other element.", "The values leave out spin–orbit coupling.", "The remaining notes are on the crystal's structure and ground state.", "The gap in r²SCAN is typically 20 to 30% too narrow, by our tests."], "caution": "Some of these results are doubtful; see the notes after them.", "structure": {"cell": {"a": 6.061, "b": 10.911, "c": 7.392}, "sites": [["Rb", "8d", 0.2346, 0.087, 0.1076], ["Pb", "4c", 0.2657, 0.25, 0.6571], ["O", "4c", 0.3376, 0.25, 0.3885], ["O", "8d", 0.0068, 0.1201, 0.7289]], "relaxed_in": "r²SCAN", "starting_structure": "a measured one from the Crystallography Open Database"}, "values": {"trapping_energy_eV": 0.0}, "ground_state": {"method": "r²SCAN", "program": "our DFT code", "energy_above_hull_meV_per_atom": 0, "magnetic_order": "none"}, "notes_on_the_results": {"notes": ["The supercell has 48 atoms, and its images lie 9.6 Å apart. In that cell, at one mean-value k-point, away from Γ, VASP relaxed two starting distortions with PBEsol, and then with r²SCAN the lowest that stayed localised and the likeliest that didn't. In r²SCAN, at that k-point, the undistorted cell's lowest empty orbital is 59% on O, 25% on Pb and 16% on Rb, counting only what lies within spheres about the atoms, which would miss much of it if it is s-like.", "No self-trapped electron was found. Held on and around one Pb (one with 5 O neighbours), it costs 0.07 eV more than a free electron at the conduction-band bottom, and is on the verge of spreading out. So the trapping energy is given as 0, though that cost is within this method's error. A large polaron, wider than the cell, isn't ruled out."]}, "run_times": {"this_property": ["Our DFT code, r²SCAN single point (24 atoms, 24 k-points): 15 s on 4 vCPUs (Intel Xeon).", "Our DFT code, r²SCAN DFPT Γ-point phonons, permittivity and Born charges with their ground state (24 atoms, 36 k-points, further k-points of its own for the field's response): 3.9 min on 16 vCPUs (Intel Xeon).", "pydefect, finite-size charge corrections, 4 runs: 2 to 5 s each on 4 vCPUs (Intel Xeon), summing to 15 s."]}}